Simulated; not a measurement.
{"formula": "YIn5", "space_group": "Cmmm", "property": "orbital make-up of the electronic states", "method": {"name": "r²SCAN, with Löwdin's projections of the states", "program": "our DFT code", "known_error": "In our tests on 61 crystals, our DFT code and VASP agreed within 0.05 eV on a centre and 1 point on a share nine times in ten, but another choice of orbitals often changes a share by 10 to 60% of itself, and typically moves a centre by 0.1 eV, or by 0.3 for an early metal's d and 0.7 for a metal's p."}, "notes": ["Our DFT code projects the states on free atoms' orbitals, made orthogonal by Löwdin's method, and our own script averages over energy, so counts and shares are approximate.", "A shell's centre is the mean energy of the middle 80% of its filled states, over all its element's atoms, and its marks are the means around their 10% and 90% points. Its count includes its share of the bonds, so a formally empty shell has one too.", "Energies are from the Fermi level, and states are counted down to −17 eV. A shell may have gaps between its marks, so its centre is a mean and needn't be a level. Weight in a distant band can pull a mark far out, and the centre too.", "Densities of states are of both spins, and are converged to about 5%, except beside narrow peaks and in dips. Those at the Fermi level are averaged over about 0.1 eV, so beside a steep edge they take in its tail.", "The rest of the states lies in shells that aren't named, such as most elements' outer s, or in no orbital, as between the atoms. Most metals' empty p shells aren't projected on, so their neighbours' counts and shares take in part of that weight.", "The d shell of Y is wide enough to take in part of the neighbours' states, so its weight in the filled states and at the Fermi level can be too high.", "These states are calculated without spin–orbit coupling, which would split In 5p."], "structure": {"cell": {"a": 4.662, "b": 13.803, "c": 4.688}, "sites": [["Y", "2a", 0, 0, 0], ["In", "2c", 0.5, 0, 0.5], ["In", "4i", 0, 0.3307, 0], ["In", "4j", 0, 0.1698, 0.5]], "relaxed_in": "r²SCAN", "starting_structure": "a calculated one from the Alexandria database"}, "values": {"filled_shells": {"Y 4d": {"electrons_per_atom": 2.3, "centre_eV": -2.3, "lower_mark_eV": -5.9, "upper_mark_eV": -0.3}, "In 5s": {"electrons_per_atom": 1.2, "centre_eV": -5.22, "lower_mark_eV": -8.7, "upper_mark_eV": -1.4}, "In 5p": {"electrons_per_atom": 1.9, "centre_eV": -3.5, "lower_mark_eV": -7.8, "upper_mark_eV": -0.7}}, "states_at_the_fermi_level_per_eV_per_atom": 0.47, "mean_states_per_eV_per_atom_in_ranges_from_the_fermi_level": {"−1.5 to 0 eV": 0.43, "−0.3 to 0 eV": 0.45, "0 to 0.3 eV": 0.51, "0 to 1.5 eV": 0.58}, "shares_at_the_fermi_level_percent": {"In 5p": 49, "In 5s": 23, "Y 4d": 22, "the rest": 6}, "states_at_the_fermi_level_per_eV_per_atom_of_its_element": {"Y 4d": 0.62, "In 5s": 0.13, "In 5p": 0.28}}, "ground_state": {"method": "r²SCAN", "program": "our DFT code", "energy_above_hull_meV_per_atom": 76, "magnetic_order": "none"}, "notes_on_the_results": {"notes": ["Within 1.5 eV of the Fermi level the density of states, per eV and atom and averaged over about 0.1 eV, is highest (0.64) at +1.40 eV. Within 1.5 eV of the Fermi level it is lowest (0.34) at −0.85 eV."]}, "run_times": {"this_property": ["Our DFT code, r²SCAN single point with density of states (6 atoms, 8×8×8 k-mesh, 3,150-point k-mesh for the density of states): 18 s on 16 vCPUs (AMD EPYC)."]}}